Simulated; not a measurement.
{"formula": "V3Mn4Ge", "space_group": "Pmmm", "property": "optical response and colour of a metal", "method": {"name": "r²SCAN", "program": "dft", "known_error": "In our tests on 21 metals, its reflectance near 633 nm missed the measured one by 4 percentage points in the median, but by 19 to 28 in copper, TiN and AuAl₂, and in an earlier test by 38 in VN."}, "notes": ["The spectrum is that of independent particles, without local fields or spin–orbit coupling. The free electrons' damping isn't calculated, but taken as 0.1 eV. The transitions between bands are smeared by 0.1 eV, and their lifetimes, which would smooth peaks and dips, are left out.", "A reflectance is a flat surface's at normal incidence, and the colour is that of its mirror reflection in daylight. They and ε are means over polarisations. The film is free-standing and has that mean ε, and the sunlight is AM1.5G. The sphere is far smaller than the wavelength, and a value for a range is a mean over photon energy.", "These are the figures of the magnetic order that is given, and can change much with that order. The plasma energy and colour can be far off if the moments are false.", "The lowest plasmon is taken as the first energy at which ε₁ rises through zero with an ε₂ under 2, or under 5 if that zero is sharp. The strongest peak of energy loss can lie far higher. Over 8 eV ε₁ often grazes zero, so the plasmon can be many eV wide, and another zero could have counted. Its energy hasn't been tested against measurement.", "The remaining notes are on the crystal's structure and ground state.", "r²SCAN can give a metal moments that are too large, or that the real one lacks, and can choose the wrong order.", "r²SCAN's large moments on V or Mn made several metals' volumes over 5% too large in our tests."], "structure": {"cell": {"a": 3.114, "b": 4.195, "c": 8.416}, "sites": [["V", "1a", 0, 0, 0], ["V", "2r", 0, 0.5, 0.2568], ["Mn", "1f", 0.5, 0.5, 0], ["Mn", "1h", 0.5, 0.5, 0.5], ["Mn", "2s", 0.5, 0, 0.2464], ["Ge", "1c", 0, 0, 0.5]], "relaxed_in": "r²SCAN", "starting_structure": "a calculated one from the Alexandria database"}, "values": {"unscreened_plasma_energy_of_free_electrons_eV": 3.34, "least_unscreened_plasma_energy_over_polarisations_eV": 2.75, "polarisation_of_plasmon_and_onset": "along a", "lowest_plasmon_eV": 16.97, "interband_onset_eV": null, "reflectance_percent": {"450 nm": 50, "550 nm": 50, "633 nm": 53, "650 nm": 53}, "permittivity_at_633_nm": {"ε1": 6.7, "ε2": 24}, "interband_ε2": {"0.5 eV": 36, "0.75 eV": 29, "1 eV": 26, "1.25 eV": 23, "1.5 eV": 21, "2 eV": 23, "3 eV": 20, "5 eV": 10}, "colour_CIELAB": {"L*": 76, "a*": 1, "b*": 1, "C*": 1}, "sunlight_absorbed_by_an_opaque_piece_percent": 47, "daylight_through_a_10_nm_film_percent": 21, "width_of_hyperbolic_range_eV": 0.0, "absorption_of_a_small_sphere_in_water_um2_per_um3": {"400 to 700 nm": 10, "700 to 1350 nm": 4.6}, "mean_interband_ε2_from_800_to_2500_nm": 26}, "ground_state": {"method": "r²SCAN", "program": "dft", "energy_above_hull_meV_per_atom": 0, "magnetic_order": "ferrimagnetic"}, "notes_on_the_results": {"notes": ["The free electrons' plasma energy is 3.34 eV (4.2 along a, 2.9 along b and 2.8 along c). The plasmon is given for light polarised along a, where the crystal conducts best. That polarisation's ε₁ first rises through zero at 1.10 eV, but with an ε₂ of 23 that is too damped to count as a plasmon. The lowest zero that is sharp, or has little loss, is the plasmon at 16.97 eV.", "For light polarised along a, the ε₂ of the transitions between bands is already over 1 at 0.3 eV, the lowest energy that is looked at, so no onset is given. A clear window, in which it stays under 1 just above the plasmon, is looked for only where the plasmon lies under 5 eV.", "At 633 nm, depending on the polarisation, it reflects 51% along a, 55% along b and 53% along c, a contrast of 3 points by the unrounded values.", "The absorption of a small sphere of it in water has no strong, clear peak between 0.5 and 5 eV, but rises to 53 μm² per μm³ by 5 eV. The sphere's plasmon needs ε₁ near −3.5 and a small ε₂.", "From 0.43 eV to 1.09 eV, ε₁ is negative for one polarisation and positive for another, and that is the widest of several such stretches. But to count as hyperbolic it has to be larger in size than ε₂ in both, and no such range is 0.05 eV wide. Within that stretch it comes nearest at 0.56 eV, where ε is −32 + 36i along a, −11 + 40i along b and 18 + 43i along c."]}, "run_times": {"this_property": ["r²SCAN single point with independent-particle optics (8 atoms, 792 k-points, 396-point k-mesh for the optics, 132 bands, k·p interpolation between the k-points, spin-polarised): 47 s on 16 vCPUs (AMD EPYC)."]}}